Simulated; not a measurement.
{"formula": "NiCu6Zn5", "space_group": "Immm", "property": "electric field gradients and quadrupole couplings", "method": {"name": "r²SCAN", "program": "our DFT code", "known_error": "In our tests on 74 crystals, 83 quadrupole couplings of various elements lay typically 10% from the measured ones, and within 25% four times in five, though small ones can be far off."}, "notes": ["The gradients are for atoms at rest. Vzz is the tensor's principal value of largest size. A coupling is the size of eQVzz/h, for the isotope's tabulated quadrupole moment Q (Stone, IAEA, INDC(NDS)-0833, 2021). A site's number counts its element's sites in the structure's order.", "The gradient at Ni is less sure than the known error says. In our repeats of gradients over 0.3 × 10²¹ V/m² that passed our other checks, our DFT code's and VASP's sizes differed by over a quarter at 17 of 48 sites of Ni and 12 of 44 of Ir, against 4% of all others."], "caution": "Some of these results are doubtful; see the notes after them.", "values": {"sites": {"Ni": {"Vzz_1e21_V_per_m2": -1.99, "asymmetry": 0.61, "isotope": "61Ni", "quadrupole_coupling_size_MHz": 7.8, "highest_NQR_line_MHz": 4.13}, "Cu1": {"Vzz_1e21_V_per_m2": -1.85, "asymmetry": 0.17, "Vzz_axis": "along a", "isotope": "63Cu", "quadrupole_coupling_size_MHz": 9.85, "highest_NQR_line_MHz": 4.95}, "Cu2": {"Vzz_1e21_V_per_m2": -1.82, "asymmetry": 0.82, "Vzz_axis": "at 26° to its shortest bond (to Ni)", "isotope": "63Cu", "quadrupole_coupling_size_MHz": 9.66, "highest_NQR_line_MHz": 5.34}, "Zn1": {"Vzz_1e21_V_per_m2": -1.78, "asymmetry": 0.15, "isotope": "67Zn", "quadrupole_coupling_size_MHz": 5.25, "highest_NQR_line_MHz": 1.57}, "Zn2": {"Vzz_1e21_V_per_m2": -1.16, "asymmetry": 0.04, "isotope": "67Zn", "quadrupole_coupling_size_MHz": 3.41, "highest_NQR_line_MHz": 1.02}, "Zn3": {"Vzz_1e21_V_per_m2": -0.5, "asymmetry": 0.71, "isotope": "67Zn", "quadrupole_coupling_size_MHz": 1.48, "highest_NQR_line_MHz": 0.41}}}, "structure": {"cell": {"a": 3.661, "b": 7.172, "c": 11.111}, "sites": [["Ni", "2a", 0, 0, 0], ["Cu", "4h", 0, 0.2484, 0.5], ["Cu", "8l", 0, 0.25, 0.1644], ["Zn", "2d", 0.5, 0, 0.5], ["Zn", "4i", 0, 0, 0.3286], ["Zn", "4j", 0.5, 0, 0.1579]], "relaxed_in": "r²SCAN", "starting_structure": "a calculated one from the Alexandria database"}, "ground_state": {"method": "r²SCAN", "program": "our DFT code", "energy_above_hull_meV_per_atom": 29, "magnetic_order": "none"}, "notes_on_the_results": {"notes": ["By Löwdin's projections, Cu1's d orbitals hold 9.81 electrons, and dxy + dx²−y² − (dxz + dyz)/2 − dz² is 0.00, with z along the axis of Vzz; Cu2's d orbitals hold 9.81 electrons, and dxy + dx²−y² − (dxz + dyz)/2 − dz² is 0.00, with z along the axis of Vzz. These counts move charge from anions to cations, so they compare only between sites with like neighbours, and to about 0.03 electron. A positive imbalance makes Vzz more positive, but uneven p orbitals, which aren't counted, often outweigh it.", "At Ni, Zn1, Zn2 and Zn3, a coarser mesh of k-points may change the gradient by up to a quarter, or by 0.04 × 10²¹ V/m² where it is small.", "Where the asymmetry is near 1, Vzz's sign and axis say little."]}, "run_times": {"this_property": ["Our DFT code, r²SCAN single point with electric field gradients, 2 runs (12 atoms): 24 s (675 k-points) and 29 s (1,296 k-points) on 16 vCPUs (Intel Xeon).", "Our DFT code, r²SCAN single point (12 atoms, 675 k-points): 17 s on 16 vCPUs (Intel Xeon).", "Together these used 19 vCPU-minutes."]}}